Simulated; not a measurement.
{"formula": "PtSb2", "space_group": "Pa-3", "property": "Bader charges", "method": {"name": "r²SCAN, with Bader's analysis of the density", "program": "our DFT code", "known_error": "In our tests on over 100 crystals, our DFT code's and VASP's mean charges of an element differed by 0.01 e in the median, and by about 0.3 e at most, in perchlorates, where our DFT code's match a calculation with all the electrons."}, "notes": ["A Bader charge is not an oxidation state: in a salt it's usually smaller, and in an alloy it also counts how the atoms share the space.", "Our own script averages the atoms' charges, and gives any maximum of the density on a bond between two like atoms of a non-metal or metalloid to those atoms.", "Electrons between the atoms, as in an electride, count as an atom's unless the density has a maximum there.", "The values leave out spin–orbit coupling."], "caution": "The crystal's structure or ground state is in some doubt; see the notes after the results.", "values": {"mean_charges_e": {"Pt": -0.88, "Sb": 0.44}, "mean_basin_volumes_Å3": {"Pt": 22.8, "Sb": 23.0}}, "structure": {"cell": {"a": 6.504}, "sites": [["Pt", "4a", 0, 0, 0], ["Sb", "8c", 0.3755, 0.3755, 0.3755]], "relaxed_in": "r²SCAN", "starting_structure": "a measured one from the Crystallography Open Database"}, "ground_state": {"method": "r²SCAN", "program": "our DFT code", "energy_above_hull_meV_per_atom": 0, "magnetic_order": "none"}, "notes_on_the_results": {"notes": ["The remaining notes are on the crystal's structure and ground state.", "The ground state's bands, in r²SCAN, touch or overlap only slightly, and that functional can close a real gap."]}, "run_times": {"this_property": ["Our DFT code, r²SCAN single point with Bader charges (12 atoms, 432 k-points): 19 s on 4 vCPUs (AMD EPYC)."]}}